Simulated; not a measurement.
{"formula": "LiScGeSe3", "space_group": "P2_1/m", "property": "band gap", "method": {"name": "HSE06, without phonons or spin–orbit coupling, but for the values that name the coupling", "program": "dft", "known_error": "In our tests on 150 semiconductors to which it gave 1 to 4 eV, HSE06 missed the measured gap by 0.3 eV on average, and was up to about 1 eV too narrow in ionic ones."}, "notes": ["HSE06's band edges were sought on its k-mesh, at points where the ground state's bands lie at or near their edges, and where its own levels pointed to a narrower gap. So a place that symmetry doesn't fix is usually taken from those bands, and is only rough.", "Coordinates of k are in the reciprocal axes of the conventional cell."], "caution": "The crystal's structure or ground state is in some doubt; see the notes after the results.", "structure": {"cell": {"a": 6.416, "b": 3.807, "c": 11.009, "beta": 99.9}, "sites": [["Li", "2e", 0.0393, 0.25, 0.1514], ["Sc", "2e", 0.5417, 0.25, 0.1525], ["Ge", "2e", 0.3789, 0.25, 0.5659], ["Se", "2e", 0.2387, 0.25, 0.9471], ["Se", "2e", 0.676, 0.25, 0.7487], ["Se", "2e", 0.833, 0.25, 0.3599]], "relaxed_in": "r²SCAN+rVV10", "starting_structure": "a calculated one from the Open Quantum Materials Database"}, "values": {"band_gap_eV": 1.64, "gap_type": "indirect", "valence_top_at": "near k = (0.01, 0.07, 0)", "conduction_bottom_at": "zone-boundary point k = (0, 0, 0.5)", "least_direct_gap_eV": 1.75, "least_direct_gap_at": "near k = (0.28, 0, −0.04)", "band_gap_with_spin_orbit_eV": 1.62}, "ground_state": {"method": "r²SCAN+rVV10", "program": "dft", "energy_above_hull_meV_per_atom": 26, "band_gap_eV": 1.2, "magnetic_order": "none"}, "notes_on_the_results": {"notes": ["The gap with spin–orbit coupling is HSE06's, less the 0.02 eV that the coupling takes from the gap in r²SCAN on this structure.", "The remaining notes are on the crystal's structure and ground state.", "The crystal's relaxation moved far from the starting structure."]}, "run_times": {"this_property": ["HSE06 single point with band energies (12 atoms, 70 k-points, bands at 9 k-points): 40 s on 16 vCPUs (Intel Xeon).", "r²SCAN single point, 2 runs (12 atoms): 10 s (36 k-points) and 25 s (150 k-points) on 4 vCPUs (Intel Xeon).", "r²SCAN single point with band energies (12 atoms, 36 k-points, bands at 101 k-points): 10 s on 16 vCPUs (Intel Xeon).", "r²SCAN single point with band energies, 2 runs (12 atoms, 36 k-points): 14 s (bands at 19 k-points) and 19 s (bands at 36 k-points) on 4 vCPUs (Intel Xeon).", "r²SCAN+SOC single point with band energies (12 atoms, 36 k-points, with a search for the band edges over many further k-points): 14 s on 16 vCPUs (Intel Xeon).", "Together these used 22 vCPU-minutes.", "Of these, the runs added for a study of the band edges with spin–orbit coupling (methods run: r²SCAN, r²SCAN+SOC) used 11 vCPU-minutes.", "A calculation may also rest on runs that weren't added for it."]}}